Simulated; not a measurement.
{"formula": "PtTe", "space_group": "R-3m", "property": "sound speeds, the Debye temperature, and rough estimates of the thermal conductivity", "method": {"name": "Christoffel's equation for sound, starting from the crystal as relaxed in r²SCAN+rVV10", "program": "dft", "run_in": "r²SCAN+rVV10", "by_quantity": ["Debye temperature, longitudinal speed of sound, transverse speed of sound: r²SCAN+rVV10, from the elastic constants"], "in_general": "The elastic constants, from strained cells in the ground state's own method, give the speeds and the Debye temperature. Cahill's model gives the conductivity of a glass, and Slack's formula a rough one for the crystal, with no scattering calculated and the anharmonicity guessed from Poisson's ratio. In our test on 51 measured crystals, with r²SCAN's elastic constants, Slack's was typically off by a factor of 2.6, either way. The ground state's own program gives the stresses. Our own scripts fit the elastic constants to them, and apply the published formulas."}, "caution": "Some of these results are doubtful; see the notes after them.", "structure": {"cell": {"a": 3.964, "c": 20.212}, "sites": [["Pt", "6c", 0, 0, 0.1301], ["Te", "6c", 0, 0, 0.4024]], "relaxed_in": "r²SCAN+rVV10", "starting_structure": "a measured one from the Crystallography Open Database"}, "values": {"longitudinal_sound_speed_of_a_polycrystal_in_km/s": 3.02, "shear_sound_speed_of_a_polycrystal_in_km/s": 1.57, "Debye_mean_of_the_sound_speeds_in_km/s": 1.71, "highest_sound_speed_in_any_direction_in_km/s": 3.63, "lowest_sound_speed_in_any_direction_in_km/s": 1.22, "acoustic_impedance_of_a_polycrystal_in_MRayl": 35.3, "Debye_temperature_from_the_elastic_constants_in_K": 179, "least_lattice_thermal_conductivity_at_300_K_by_Cahill's_model_in_W/(m_K)": 0.41, "lattice_thermal_conductivity_at_300_K_by_Slack's_formula_in_W/(m_K)": null}, "notes_on_the_results": {"notes": ["Sound, from the elastic constants by the DFT code's r²SCAN+rVV10: in a polycrystal 3.02 km/s lengthwise and 1.57 in shear, from a bulk modulus of 68.2 GPa, a shear modulus of 28.8 GPa and a density of 11.69 g/cm³. Its acoustic impedance is 35.3 MRayl.", "The three waves' speeds in km/s are 3.54, 2.03 and 1.22 along a; 2.40, 1.56 and 1.56 along c. Over all directions they range from 1.22 to 3.63.", "Debye temperature: 179 K, from a mean speed of 1.71 km/s, which is over the single crystal's directions and weights the slowest waves most.", "Cahill's model gives 0.41 W/(m K) at 300 K for the conductivity that its lattice would have as a glass, which is roughly the least that it could have.", "In r²SCAN+rVV10 it is a metal, whose electrons carry and scatter heat, so Slack's estimate is left out.", "A strain moves atoms by up to 0.06 Å, so a constant may depend on the strain's size."]}, "run_times": {"this_calculation": ["r²SCAN+rVV10 relaxation in a fixed cell for the elastic constants, 3 runs (4 atoms, 19×19×19 k-mesh, 5 steps): 2.1 to 2.8 min each on 16 vCPUs (AMD EPYC), summing to 7.3 min.", "r²SCAN+rVV10 relaxation in a fixed cell for the elastic constants (4 atoms, 19×19×19 k-mesh, 5 steps): 95 s on one H100 GPU.", "r²SCAN+rVV10 relaxation in a fixed cell for the elastic constants (4 atoms, 19×19×19 k-mesh, 4 steps): 3.6 min on 4 vCPUs (Intel Xeon 6975P-C).", "r²SCAN+rVV10 single point for the elastic constants (4 atoms, 19×19×19 k-mesh): 50 s on 4 vCPUs (Intel Xeon 6975P-C).", "Together these used 2.2 vCPU-hours and 95 s of an H100."]}}